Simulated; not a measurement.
{"formula": "YF3", "space_group": "Pnma", "property": "relaxed structure and ground state", "method": {"name": "r²SCAN", "program": "VASP 6.6.1", "in_general": "The crystal is relaxed with density functional theory in VASP, a plane-wave PAW code, using r²SCAN, a meta-GGA functional, with spin. DFT starts from a learned potential's guess (PET-MAD or PET-OMat) where that lies near the starting structure, and from the starting structure too where the guess goes far. A few collinear magnetic orders are tried wherever a moment survives, and the relaxation keeps the starting symmetry unless such an order lowers it. All this is at 0 K, for perfectly ordered crystals, without zero-point energy, spin–orbit coupling, a Hubbard U or long-range dispersion forces. VASP gives the energies, forces and stresses, and our own optimiser moves the atoms and the cell, with the stress corrected for the finite cutoff."}, "structure": {"cell": {"a": 6.372, "b": 6.869, "c": 4.384}, "sites": [["Y", "4c", 0.1311, 0.25, 0.0615], ["F", "4c", 0.4772, 0.25, 0.9111], ["F", "8d", 0.1653, 0.5632, 0.879]], "relaxed_in": "r²SCAN", "starting_structure": "a measured one from the Crystallography Open Database", "before_relaxation": {"space_group": "Pnma", "cell": {"a": 6.353, "b": 6.85, "c": 4.393}, "sites": [["Y", "4c", 0.134, 0.25, 0.059], ["F", "4c", 0.472, 0.25, 0.899], ["F", "8d", 0.165, 0.56, 0.863]]}}, "values": {"volume_Å3_per_atom": 11.99, "density_g_per_cm3": 5.05, "formation_energy_eV_per_atom": -4.492, "cohesive_energy_eV_per_atom": 6.15, "band_gap_eV": 8.67, "least_direct_gap_eV": 8.67, "magnetic_order": "none"}, "measured": ["Measured at an unlisted temperature: a = 6.353 Å, b = 6.850 Å and c = 4.393 Å (Zalkin and Templeton, Journal of the American Chemical Society 75, 2453, 1953; COD 4124705). The relaxed volume is 0.4% larger. In the measured cell, the relaxed fractional coordinates put every atom within 0.08 Å of its measured place."], "notes_on_the_results": {"notes": ["Relaxed YF₃: space group Pnma, 16 atoms in the primitive cell, 11.99 Å³ per atom, 5.05 g/cm³", "Neighbours: Y has 9 F at 2.29 to 2.51 Å. F1 has 3 Y (1 at 2.29, 1 at 2.30 and 1 at 2.51 Å). F2 has 3 Y (1 at 2.29, 1 at 2.30 and 1 at 2.31 Å). The shortest Y–Y distance is 3.59 Å.", "Formation energy: −4.492 eV per atom, from hcp Y (space group P6_3/mmc, ferromagnetic in r²SCAN, unlike the real metal; the moments lower it by about 40 meV per atom) and F₂ molecules.", "Cohesive energy: 6.15 eV per atom, from free atoms. The elements' own are Y 4.13, F 0.84.", "Magnetism: no moments survive from a start with parallel spins.", "Band gap (r²SCAN): 8.67 eV, direct, at a point near k = (0, 0, 0.48). Here k is in the reciprocal axes of the conventional cell."]}, "run_times": {"this_calculation": ["VASP, r²SCAN single point, 2 runs (16 atoms): 4.5 min (24 k-points, spin-polarised, light settings) and 5.3 min (120 k-points) on 4 vCPUs (AMD EPYC).", "The learned potential PET-OMat, finite-difference Hessian to precondition DFT's relaxation (16 atoms): 8 s on 4 vCPUs (AMD EPYC).", "VASP, r²SCAN relaxation (16 atoms, 24 k-points, 2 steps): 1.9 min on 16 vCPUs (AMD EPYC).", "VASP, r²SCAN single point with band energies (16 atoms, 48 k-points, bands at 121 k-points): 12 min on 4 vCPUs (AMD EPYC).", "Together these used 2.0 vCPU-hours."]}}